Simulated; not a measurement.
{"formula": "NbCuSn", "space_group": "Pnma", "property": "Bader charges", "method": {"name": "r²SCAN, with Bader's analysis of the density", "program": "our DFT code", "known_error": "In our tests on over 100 crystals, our DFT code's and VASP's mean charges of an element differed by 0.01 e in the median, and by about 0.3 e at most, in perchlorates, where our DFT code's match a calculation with all the electrons."}, "notes": ["A Bader charge is not an oxidation state: in a salt it's usually smaller, and in an alloy it also counts how the atoms share the space.", "Our own script averages the atoms' charges, and gives any maximum of the density on a bond between two like atoms of a non-metal or metalloid to those atoms.", "Electrons between the atoms, as in an electride, count as an atom's unless the density has a maximum there.", "The values leave out spin–orbit coupling."], "structure": {"cell": {"a": 6.638, "b": 3.915, "c": 7.89}, "sites": [["Nb", "4c", 0.0039, 0.25, 0.1641], ["Cu", "4c", 0.2887, 0.25, 0.8914], ["Sn", "4c", 0.1805, 0.25, 0.5896]], "relaxed_in": "r²SCAN", "starting_structure": "a calculated one from the Alexandria database"}, "values": {"mean_charges_e": {"Nb": 0.9, "Cu": -0.63, "Sn": -0.27}, "mean_basin_volumes_Å3": {"Nb": 16.7, "Cu": 14.4, "Sn": 20.2}}, "ground_state": {"method": "r²SCAN", "program": "our DFT code", "energy_above_hull_meV_per_atom": 60, "magnetic_order": "none"}, "run_times": {"this_property": ["Our DFT code, r²SCAN single point with Bader charges (12 atoms, 420 k-points): 69 s on 4 vCPUs (Intel Xeon)."]}}